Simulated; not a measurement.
{"formula": "VMnFeRu", "space_group": "F-43m", "property": "relaxed structure and formation energy", "method": {"name": "r²SCAN", "program": "dft", "known_error": "On magnetic metals in our tests, it missed measured formation enthalpies by 0.08 eV per atom and volumes by 2% on average. Its competing phases and elements may have used any of our builds. Put on one zero, their energies agreed within 0.13 meV per atom in nine of ten, but about one magnetic run in fifty ended in another state."}, "notes": ["A learned potential took the relaxation's first steps, and DFT finished it. No distortion of lower symmetry was looked for, except any that an order of spins or orbitals brings, so the crystal may be unstable against one.", "The hull is built from a list of measured and predicted phases of these elements, in the same method. Most of those were relaxed by a learned potential and then loosely by DFT, which in a few left the potential's cell as it was.", "In our tests the cohesive energies of 22 transition metals missed by 0.4 eV per atom on average, and a compound carries its elements' errors in proportion.", "The states at the Fermi level are averaged over about 0.1 eV.", "Our list of phases has no other structure of this formula, so none was compared.", "r²SCAN puts the magnetic metals Cr, Fe and Co too low in energy beside many of their compounds, so one that has been made can seem unstable, most of all where that element is among its competing phases. In our tests, the formation energies of CoSb, Co₂P, Zr₂Co, HfCo₂, FeGe, FeSi and Cr₃Si lay about 0.1 to 0.2 eV per atom above measured ones, but those of Pt's alloys with Cr or Fe (CrPt₃, FePt, FePt₃ and Fe₃Pt) lay about as far below.", "r²SCAN can give a metal moments that are too large, or that the real one lacks, and can choose the wrong order."], "caution": "Some of these results are doubtful; see the notes after them.", "values": {"formation_energy_eV_per_atom": -0.108, "energy_above_hull_meV_per_atom": 111, "cohesive_energy_eV_per_atom": 4.82, "band_gap_eV": 0.0, "states_at_fermi_level_per_eV_per_atom": 0.93, "unenhanced_sommerfeld_coefficient_mJ_per_K2_per_mol_of_atoms": 2.19, "density_g_per_cm3": 8.47, "volume_Å3_per_atom": 12.87, "magnetic_order": "antiferromagnetic", "kind_of_order_is_decided_in_this_method": true, "net_moment_μB_per_formula_unit": 0.0, "dimensions_of_bonding": 3, "is_polar": false, "nearest_neighbours_Å": {"Mn–Fe": 2.56, "V–Ru": 2.56}, "neighbours": {"V": "4 Ru at 2.56 Å, 4 Fe at 2.56 Å and 6 Mn at 2.95 Å", "Mn": "4 Fe at 2.56 Å, 4 Ru at 2.56 Å and 6 V at 2.95 Å", "Fe": "4 Mn at 2.56 Å, 4 V at 2.56 Å and 6 Ru at 2.95 Å", "Ru": "4 V at 2.56 Å, 4 Mn at 2.56 Å and 6 Fe at 2.95 Å"}, "lowest_mixture_of_other_formulas": [{"formula": "V2MnRu3", "space_group": "P4/mmm", "share_of_atoms": 0.429, "formation_energy_eV_per_atom": -0.332, "structure_is_from": "OQMD"}, {"formula": "VFe7", "space_group": "I4/mmm", "share_of_atoms": 0.286, "formation_energy_eV_per_atom": -0.08, "structure_is_from": "our own calculations"}, {"formula": "Mn3Ru", "space_group": "P4/mmm", "share_of_atoms": 0.143, "formation_energy_eV_per_atom": -0.151, "structure_is_from": "our own calculations"}, {"formula": "VMn", "space_group": "Pm-3m", "share_of_atoms": 0.143, "formation_energy_eV_per_atom": -0.224, "structure_is_from": "the Materials Project"}], "energy_above_that_mixture_meV_per_atom": 111}, "structure": {"cell": {"a": 5.906}, "sites": [["V", "4a", 0, 0, 0], ["Mn", "4b", 0.5, 0.5, 0.5], ["Fe", "4c", 0.25, 0.25, 0.25], ["Ru", "4d", 0.75, 0.75, 0.75]], "relaxed_in": "r²SCAN", "before_relaxation": {"source": "a calculated one from the Alexandria database", "space_group": "F-43m", "cell": {"a": 5.872}, "sites": [["V", "4a", 0, 0, 0], ["Mn", "4b", 0.5, 0.5, 0.5], ["Fe", "4c", 0.25, 0.25, 0.25], ["Ru", "4d", 0.75, 0.75, 0.75]]}}, "notes_on_the_results": {"notes": ["The formation energy is relative to bcc V, antiferromagnetic δ-Mn (lower in r²SCAN than its usual form), ferromagnetic bcc Fe and hcp Ru.", "In its magnetic order, a distortion strains the crystal by up to 1.2% and shifts atoms by up to 0.05 Å, which is averaged out in the structure that is given."]}, "run_times": {"relaxation_and_ground_state": ["The learned potential PET-OMat, first guess at the structure, which DFT may not use (4 atoms): 9 s on 4 vCPUs (AMD EPYC).", "r²SCAN single point (4 atoms, 6×6×6 k-mesh, spin-polarised): 11 s on 4 vCPUs (Intel Xeon).", "r²SCAN relaxation (4 atoms, 9×9×9 k-mesh, spin-polarised, 5 steps): 17 s on 4 vCPUs (Intel Xeon).", "r²SCAN relaxation, 3 runs (spin-polarised): from 16 s (8 atoms, 392 k-points, 7 steps) to 28 s (8 atoms, 392 k-points, 6 steps) on 16 vCPUs, summing to 65 s.", "r²SCAN single point, 13 runs (spin-polarised): from 6 s (4 atoms, 9×9×9 k-mesh, light settings) to 39 s (8 atoms, 864 k-points) on 4 vCPUs (Intel Xeon), summing to 3.3 min.", "r²SCAN single point with band energies (8 atoms, 864 k-points, bands at 213 k-points, spin-polarised): 58 s on 16 vCPUs (Intel Xeon).", "Together these used 49 vCPU-minutes."]}}